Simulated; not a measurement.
{"formula": "La2NiPd3Ga4", "space_group": "P-4m2", "property": "plasma frequency and Fermi velocity", "method": {"name": "r²SCAN", "program": "The DFT code and BoltzTraP2 26.3.1", "known_error": "In our tests on 28 metals, its plasma frequencies missed the measured ones by 13% in the median and were mostly too high, most of all in the magnets Fe and FeSn, at 1.7 and 2.6 times the measured."}, "notes": ["BoltzTraP2 interpolated the bands from 660 irreducible k-points. The sums over the Fermi surface are at 300 K, without spin–orbit coupling. The plasma frequency is Drude's, unscreened. All electrons are taken to have one mean free path λ, which isn't calculated. Correlations that make electrons heavier are left out."], "values": {"plasma_frequency_eV": 4.18, "rms_fermi_velocity_1e5_m_per_s": 4.56, "resistivity_times_mean_free_path_1e-16_ohm_m2": 13.7, "lowest_plasma_frequency_eV": 2.75, "highest_plasma_frequency_eV": 4.74, "resistivity_times_mean_free_path_along_best_axis_1e-16_ohm_m2": 10.6, "resistivity_times_mean_free_path_along_worst_axis_1e-16_ohm_m2": 32.8}, "structure": {"cell": {"a": 4.407, "c": 9.853}, "sites": [["La", "2g", 0, 0.5, 0.2438], ["Ni", "1a", 0, 0, 0], ["Pd", "1b", 0.5, 0.5, 0], ["Pd", "2g", 0, 0.5, 0.6315], ["Ga", "1c", 0.5, 0.5, 0.5], ["Ga", "1d", 0, 0, 0.5], ["Ga", "2g", 0, 0.5, 0.8864]], "relaxed_in": "r²SCAN", "starting_structure": "a calculated one from the Alexandria database"}, "ground_state": {"method": "r²SCAN", "program": "dft", "energy_above_hull_meV_per_atom": 16, "magnetic_order": "none"}, "notes_on_the_results": {"notes": ["The plasma frequency is 4.74 eV in the ab plane and 2.75 along c, with a root mean square of 4.18. On their own k-mesh, these sums have 0.62 states per eV and atom at the Fermi level.", "The resistivity times λ is 10.6 × 10⁻¹⁶ Ω m² in the ab plane and 32.8 along c, with a harmonic mean of 13.7."]}, "run_times": {"this_property": ["r²SCAN single point with band energies (10 atoms, 256 k-points, bands at 50 k-points): 27 s on 4 vCPUs (AMD EPYC).", "r²SCAN single point with band energies, 6 runs (10 atoms, 256 k-points): from 15 s (bands at 126 k-points) to 32 s (bands at 320 k-points) on 16 vCPUs (AMD EPYC), summing to 2.6 min.", "BoltzTraP2, band interpolation and Boltzmann transport, 4 runs (10 atoms, 8 bands): from 4 s (50 irreducible k-points) to 8 s (660 irreducible k-points) on 4 vCPUs (AMD EPYC), summing to 21 s.", "Together these used 44 vCPU-minutes."]}}